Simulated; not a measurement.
{"formula": "Mn3SnN", "space_group": "Pm-3m", "property": "dilute substitutional solute", "of": {"solute": "Sc"}, "method": {"name": "r²SCAN supercell, relaxed in a fixed cell and corrected for its strain", "program": "dft", "known_error": "In pure non-magnetic metals, plain r²SCAN missed 22 measured heats of solution by 0.13 eV on average and up to 0.5, 32 changes of volume by 0.6 Å³ and up to 3.8, with transition metals' the worst, and 18 bindings with a vacancy by 0.07 eV and up to 0.2, and all three heats at saturation were 0.3 to 0.7 eV too high; no compound was checked; no magnet was checked in this functional."}, "notes": ["One atom of Sc took the place of one of Mn or Sn or N in an antiferromagnetic supercell of 60 atoms that repeats every 10.0 Å, and the atoms were relaxed in the fixed cell. Each of three unlike sites was calculated.", "The values leave out spin–orbit coupling.", "The remaining notes are on the crystal's structure and ground state.", "A non-collinear magnetic order, of which none was calculated, may be lower.", "r²SCAN can give a metal moments that are too large, or that the real one lacks, and can choose the wrong order.", "r²SCAN's large moments on Mn made several metals' volumes over 5% too large in our tests."], "caution": "The crystal's structure or ground state is in some doubt; see the notes after the results.", "values": {"replaces": "Mn", "heat_of_solution_from_its_element_eV": -1.6, "chemical_potential_of_the_replaced_atom_for_that_heat_from_its_element_eV": -0.13, "heat_of_solution_at_saturation_eV": 1.41, "change_of_volume_Å3_per_solute_atom": 10.5}, "structure": {"cell": {"a": 4.087}, "sites": [["Mn", "3c", 0, 0.5, 0.5], ["Sn", "1a", 0, 0, 0], ["N", "1b", 0.5, 0.5, 0.5]], "relaxed_in": "r²SCAN", "starting_structure": "a measured one from the Crystallography Open Database"}, "ground_state": {"method": "r²SCAN", "program": "dft", "energy_above_hull_meV_per_atom": 0, "magnetic_order": "antiferromagnetic", "kind_of_order_is_decided_in_this_method": false}, "notes_on_the_results": {"notes": ["Its heat of solution on Mn is −1.60 eV, counted from hcp Sc (space group P6_3/mmc, ferromagnetic in r²SCAN, unlike the real metal; the moments lower that metal by about 40 meV per Sc atom), so dissolving it gives off heat. That is for the growth of the host that favours the solute most, with a chemical potential, counted from the element at 0 K, of −0.13 eV for Mn, in equilibrium with elemental Sn and solid Mn₃N₂ from the Materials Project. The heat would be 0.35 eV on Sn and 4.39 eV on N, in the growth that favours each. So those differences needn't be site preferences. The Sc prefers the site of Mn to that of Sn by 2.08 eV where the host is grown poorest in Mn, and the site of Mn to that of Sn by 1.85 eV where it is poorest in Sn or N. At saturation the heat on Mn is 1.41 eV, with chemical potentials, counted from the elements at 0 K, of −2.93 eV for Sc and −0.05 eV for Mn, in equilibrium with solid Mn₃Sn₂ from the Materials Project, solid Mn₃Sn (structure by analogy) and solid ScN from the Materials Project. That heat depends on how stable solid Mn₃Sn really is, for which only a predicted structure was used. The higher the heat at saturation, the less dissolves.", "With the Sc on Mn, relaxing moves the nearest atoms: 2 N by 0.11 Å outwards. The Sc stays on the site, and as nearest neighbours has 2 N at 2.15 Å. By the cell's stress and the host's bulk modulus, each atom of Sc would swell the crystal by 10.5 Å³, or 77% of a mean atom's volume. For the fixed cell's strain, 0.02 eV has been taken off its energy there. For a large misfit, larger cells changed the heats by up to 0.2 eV in our three tests, and may change them by more. The Sc itself has next to no moment. The cell has a net moment of 4.32 μB.", "On Sn the Sc would change the volume by −5.5 Å³, and has 12 Mn at 2.86 to 2.94 Å. On N it would change the volume by +45.6 Å³, and has 6 Mn at 2.47 Å.", "No site between the atoms was calculated. Each cell was relaxed again after the Sc had been pushed 0.3 Å off its place, so that no symmetry could hold it. That gained no more than 0.02 eV. A lower form may still have been missed. Zero-point motion and the entropy of vibrations are left out.", "The remaining notes are on the crystal's structure and ground state.", "The magnetic order is undecided, since the lowest states are too close to rank with confidence.", "In its magnetic order, a distortion strains the crystal by up to 2.7%, which is averaged out in the structure that is given."]}, "run_times": {"this_property": ["Choice of a supercell: 2 s on 16 vCPUs (AMD EPYC).", "r²SCAN single point, 12 runs (spin-polarised): from 40 s (60 atoms, 3×3×3 k-mesh) to 12 min (60 atoms, 210 k-points) on 16 vCPUs (AMD EPYC), summing to 34 min.", "r²SCAN relaxation in a fixed cell, 9 runs (60 atoms, 3×3×3 k-mesh, spin-polarised): from 78 s (4 steps) to 5.1 min (8 steps) on 16 vCPUs (AMD EPYC), summing to 23 min.", "Together these used 15 vCPU-hours.", "Its runs, timed or not, include those on the perfect crystal, but not any shared ones behind its elements' energies and its competing phases."]}}